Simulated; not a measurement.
{"formula": "TaRuRhIn", "space_group": "F-43m", "property": "plasma frequency and Fermi velocity", "method": {"name": "r²SCAN", "program": "The DFT code and BoltzTraP2 26.3.1", "known_error": "In our tests on 28 metals, its plasma frequencies missed the measured ones by 13% in the median and were mostly too high, most of all in the magnets Fe and FeSn, at 1.7 and 2.6 times the measured."}, "notes": ["BoltzTraP2 interpolated the bands from 286 irreducible k-points. The sums over the Fermi surface are at 300 K, without spin–orbit coupling. The plasma frequency is Drude's, unscreened. All electrons are taken to have one mean free path λ, which isn't calculated. Correlations that make electrons heavier are left out.", "These are the figures of the magnetic order that is given, and can change much with that order.", "The remaining notes are on the crystal's structure and ground state.", "The magnetic orders were compared without spin–orbit coupling, which is strong on Ru and Rh, and can change which is lowest."], "caution": "The crystal's structure or ground state is in some doubt; see the notes after the results.", "values": {"plasma_frequency_eV": 2.69, "rms_fermi_velocity_1e5_m_per_s": 3.03, "resistivity_times_mean_free_path_1e-16_ohm_m2": 21.4, "spin_polarisation_of_current_percent": 68}, "structure": {"cell": {"a": 6.357}, "sites": [["Ta", "4a", 0, 0, 0], ["Ru", "4c", 0.25, 0.25, 0.25], ["Rh", "4d", 0.75, 0.75, 0.75], ["In", "4b", 0.5, 0.5, 0.5]], "relaxed_in": "r²SCAN", "starting_structure": "a calculated one from the Alexandria database"}, "ground_state": {"method": "r²SCAN", "program": "dft", "energy_above_hull_meV_per_atom": 68, "magnetic_order": "ferromagnetic"}, "notes_on_the_results": {"notes": ["The mean plasma frequency is 2.47 eV for the majority spin and 1.07 eV for the minority spin, which add in squares. In these sums the two spins have 0.36 and 0.13 states per eV and atom, with root-mean-square velocities of 3.24 and 2.34 × 10⁵ m/s. With one relaxation time, the current's spin polarisation is 68%, in favour of the majority spin.", "The remaining notes are on the crystal's structure and ground state.", "DFT often gives a metal weak moments that the real one lacks, so this one's may not be real."]}, "run_times": {"this_property": ["r²SCAN single point with band energies, 3 runs (4 atoms, 3,456 k-points, spin-polarised): from 28 s (bands at 56 k-points) to 37 s (bands at 286 k-points) on 4 vCPUs (AMD EPYC), summing to 98 s.", "r²SCAN single point with band energies, 2 runs (4 atoms, 3,456 k-points, bands at 320 k-points, spin-polarised): 14 to 19 s each on 16 vCPUs (AMD EPYC).", "BoltzTraP2, band interpolation and Boltzmann transport, 3 runs (4 atoms, 11 bands): from 6 s (56 irreducible k-points) to 8 s (286 irreducible k-points) on 4 vCPUs (Intel Xeon), summing to 20 s.", "Together these used 17 vCPU-minutes."]}}